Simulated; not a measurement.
{"formula": "Mg9V10O24", "space_group": "P-1", "property": "surface energy and band edges", "of": {"face": "(1 1 -1)", "terminations": ["half a plane of O, with Mg at 0.25 Å beneath it as cut", "half a plane of O, with V at 0.53 Å beneath it as cut"]}, "method": {"name": "r²SCAN+U (U = 1 eV on V) on a slab", "program": "dft"}, "notes": ["The cut leaves half of one plane on each side, and a face that ends in a whole plane can have very different values.", "The cut breaks 11.7 V–O (1.96 to 2.08 Å) and 7.4 Mg–O (2.01 to 2.11 Å) bonds per nm², for the two new faces together.", "The slab's two sides differ, so its energy and stress are their means, and any pair of numbers is in the order of the terminations.", "With a U, the d or f electrons at a face may have several states, and no other was sought.", "The slab is bare and stoichiometric. A learned potential (PET-OMat) chose its cut.", "The remaining notes are on the crystal's structure and ground state.", "In our tests on oxides, the gap in r²SCAN with a U missed measured ones by 0.5 eV on average, and was about as often too wide as too narrow.", "r²SCAN+U can choose the wrong magnetic order, or give one to a crystal that really has none.", "With a U, an order of the d orbitals can distort a crystal far more than it really does."], "caution": "Some of these results are doubtful; see the notes after them.", "structure": {"cell": {"a": 5.892, "b": 5.907, "c": 15.024, "alpha": 89.11, "beta": 89.5, "gamma": 60.28}, "sites": [["Mg", "1a", 0, 0, 0], ["Mg", "1c", 0, 0.5, 0], ["Mg", "1d", 0.5, 0, 0], ["Mg", "2i", 0.1678, 0.6664, 0.5418], ["Mg", "2i", 0.1722, 0.6604, 0.7995], ["Mg", "2i", 0.4927, 0.0019, 0.8464], ["V", "1e", 0.5, 0.5, 0], ["V", "1f", 0.5, 0, 0.5], ["V", "2i", 0.1607, 0.6729, 0.1647], ["V", "2i", 0.1672, 0.1667, 0.6627], ["V", "2i", 0.3234, 0.835, 0.3376], ["V", "2i", 0.3262, 0.3466, 0.3373], ["O", "2i", 0.0019, 0.4702, 0.7473], ["O", "2i", 0.0085, 0.9808, 0.2569], ["O", "2i", 0.1604, 0.1708, 0.9158], ["O", "2i", 0.1714, 0.6626, 0.4107], ["O", "2i", 0.1777, 0.6641, 0.9301], ["O", "2i", 0.1929, 0.1593, 0.4179], ["O", "2i", 0.3342, 0.8313, 0.0842], ["O", "2i", 0.3382, 0.3307, 0.0798], ["O", "2i", 0.3394, 0.8537, 0.5844], ["O", "2i", 0.3498, 0.3097, 0.5879], ["O", "2i", 0.4641, 0.5144, 0.252], ["O", "2i", 0.4829, 0.0134, 0.2747]], "relaxed_in": "r²SCAN+U (U = 1 eV on V)", "starting_structure": "a calculated one from the Materials Project", "slab": {"atoms": 215, "thickness_A": 24.0, "surface_cell": {"a": 5.92, "b": 16.19, "gamma": 79.9}}}, "values": {"mean_surface_energy_J_per_m2": null, "ionisation_energy_eV": null, "electron_affinity_eV": null}, "ground_state": {"method": "r²SCAN+U", "program": "dft", "energy_above_hull_meV_per_atom": 87, "magnetic_order": "ferrimagnetic"}, "notes_on_the_results": {"notes": ["As cut, the slab has an electric field inside, from a polar cut or from charge that passes between its sides, and it wasn't relaxed. Another termination of this face needn't have one. Such a field tilts a slab's levels, and makes its energy depend on its thickness. So its figures are unreliable, and none is given as a value.", "The remaining notes are on the crystal's structure and ground state.", "The crystal's relaxation began in space group C2/m with 43 atoms in the primitive cell, and didn't keep that symmetry.", "Against the structure on which the magnetic orders were first compared, the lowest one's relaxation strains the crystal by up to 1.2% and shifts atoms by up to 0.08 Å."], "on_the_method": {"known_error": "None applies, since it gives no value."}}, "run_times": {"this_property": ["The learned potential PET-OMat, first guess at the structure, which DFT may not use (43 atoms): 16 s on 4 vCPUs (AMD EPYC).", "The learned potential PET-OMat, screening and relaxations of candidate slabs, 8 runs: from 8 s (at most 96 atoms) to 16 min (at most 200 atoms, 15 faces) on 16 vCPUs, summing to 33 min.", "r²SCAN+U single point, 11 runs (215 atoms, spin-polarised, cell with vacuum): from 28 min (10 k-points) to 2.0 h (30 k-points) on 32 vCPUs, summing to 10 h.", "r²SCAN+U single point, 15 runs (spin-polarised): from 32 s (43 atoms, 70 k-points) to 70 min (215 atoms, 10 k-points, cell with vacuum) on 16 vCPUs, summing to 4.0 h.", "r²SCAN+U relaxation in a fixed cell, 8 runs (spin-polarised): from 5.3 min (43 atoms, 70 k-points, 6 steps) to 46 min (129 atoms, 14 k-points, cell with vacuum, 9 steps) on 16 vCPUs (Intel Xeon), summing to 3.2 h.", "r²SCAN+U relaxation in a fixed cell, 2 runs (215 atoms, spin-polarised, cell with vacuum): 59 min (8 k-points, 14 steps) and 2.4 h (14 k-points, 17 steps) on 32 vCPUs (Intel Xeon).", "r²SCAN+U single point with band energies (215 atoms, 30 k-points, bands at 14 k-points, spin-polarised, cell with vacuum): 42 min on 32 vCPUs (Intel Xeon).", "r²SCAN+U single point with band energies, 3 runs (spin-polarised): from 23 s (43 atoms, 24 k-points, bands at 1 k-point) to 37 min (215 atoms, 10 k-points, bands at 14 k-points, cell with vacuum) on 16 vCPUs, summing to 38 min.", "HSE06 single point with band energies (43 atoms, 24 k-points, bands at 2 k-points, spin-polarised): 3.7 min on 32 vCPUs (Intel Xeon).", "Together these used 589 vCPU-hours.", "These runs were for 7 cuts of its faces together."]}}